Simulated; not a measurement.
{"formula": "K3V5S10", "space_group": "P1", "property": "effective masses", "method": {"name": "r²SCAN without spin–orbit coupling or phonons, as the bare bands' conductivity masses, averaged over each edge's carriers at 300 K", "program": "The DFT code and BoltzTraP2 26.3.1"}, "notes": ["A carrier's mass is the harmonic mean over directions.", "The distance to the next band is the least at one k-point, among the states within 0.1 eV of the edge.", "A density-of-states mass is that of one band with both spins which would hold as many carriers.", "The moments are held in their order, which a real crystal may have lost at 300 K. Another order, even of nearly the same energy, can halve or double a heavy mass.", "Values are capped at 50 mₑ. A heavier mass is only rough, and the interpolation's noise can make it far too light.", "Coordinates of k are in the reciprocal axes of the conventional cell.", "The remaining notes are on the crystal's structure and ground state.", "r²SCAN can choose the wrong magnetic order, or give one to a crystal that really has none."], "caution": "Some of these results are doubtful; see the notes after them.", "values": {"electron_mass_mₑ": 4.8, "electron_masses_by_direction_mₑ": {"at 10° from a": 2.9, "at 9° from [10−1]": 3.8, "at 2° from the normal to the ac plane": "over 50"}, "electron_density_of_states_mass_mₑ": 3.7, "effective_density_of_conduction_states_at_300_K_per_cm3": 1.8e+20, "conduction_bottom_at": "zone-boundary point k = (0, 0.5, 0.5)", "distance_to_the_next_conduction_band_of_its_spin_eV": 0.1, "distance_to_the_conduction_bottom_of_the_other_spin_eV": 0.7, "hole_mass_mₑ": 4.4, "hole_masses_by_direction_mₑ": {"at 17° from a": 2.9, "at 12° from [10−1]": 4.6, "at 12° from the normal to the ac plane": 8.0}, "hole_density_of_states_mass_mₑ": 5.0, "effective_density_of_valence_states_at_300_K_per_cm3": 2.8e+20, "valence_top_at": "near k = (0.1, −0.32, 0.3)", "distance_to_the_next_valence_band_of_its_spin_eV": 0.03, "distance_to_the_valence_top_of_the_other_spin_eV": 0.39}, "structure": {"cell": {"a": 6.03, "b": 8.589, "c": 9.075, "alpha": 62.66, "beta": 70.16, "gamma": 76.33}, "sites": [["K", "1a", 0, 0, 0], ["K", "1a", 0.18, 0.9838, 0.3769], ["K", "1a", 0.6286, 0.9841, 0.7542], ["V", "1a", 0.132, 0.4894, 0.182], ["V", "1a", 0.3185, 0.4872, 0.7523], ["V", "1a", 0.5048, 0.4868, 0.3736], ["V", "1a", 0.6863, 0.4869, -0.009], ["V", "1a", 0.8801, 0.4815, 0.5626], ["S", "1a", 0.0677, 0.3253, 0.0418], ["S", "1a", 0.1486, 0.6713, 0.3022], ["S", "1a", 0.2453, 0.3066, 0.6428], ["S", "1a", 0.3469, 0.6668, 0.8967], ["S", "1a", 0.4699, 0.295, 0.2549], ["S", "1a", 0.5493, 0.6775, 0.4901], ["S", "1a", 0.6492, 0.3062, 0.8484], ["S", "1a", 0.7592, 0.6654, 0.1013], ["S", "1a", 0.863, 0.3012, 0.4418], ["S", "1a", 0.94, 0.6479, 0.7031]], "relaxed_in": "r²SCAN", "starting_structure": "a calculated one from the Alexandria database"}, "ground_state": {"method": "r²SCAN", "program": "dft", "energy_above_hull_meV_per_atom": 19, "magnetic_order": "ferromagnetic", "kind_of_order_is_decided_in_this_method": false}, "notes_on_the_results": {"notes": ["Electrons, whose edge lies at the zone-boundary point k = (0, 0.5, 0.5): 2.86 mₑ at 10° from a, 3.84 at 9° from [10−1] and 52 at 2° from the normal to the ac plane, with a harmonic mean of 4.77. Their density-of-states mass, that of one band with both spins which would hold as many carriers as all their valleys do, is 3.66 mₑ. At the edge's own wavevector, the next band of its spin lies 0.26 eV higher. Among the states within 0.1 eV of the edge, that vertical distance falls to about 0.10 eV. The other spin's edge lies about 0.70 eV higher.", "HSE06 puts the valence top at zone-boundary point k = (0, 0.5, 0.5), so the holes' masses may differ from these.", "The gap of these bands, 0.14 eV, is well under HSE06's, 0.83, but HSE06 can overstate the gaps of such compounds, so either may be the nearer.", "The real crystal may be a metal, without these band edges.", "The remaining notes are on the crystal's structure and ground state.", "The magnetic order is undecided, since the lowest states are too close to rank with confidence.", "Calculated moments can open a gap as narrow as this crystal's in one that is really a metal, as r²SCAN's do in TaSe₂, though a real gap may also be wider."], "on_the_method": {"known_error": "We have no test on magnets or on bands as narrow as its electrons' and holes', whose masses depend strongly on the functional, and whose real carriers often hop as small polarons."}}, "run_times": {"this_property": ["r²SCAN single point with band energies, 6 runs (18 atoms, 96 k-points, spin-polarised): from 65 s (bands at 1 k-point) to 3.1 min (bands at 320 k-points) on 16 vCPUs, summing to 12 min.", "BoltzTraP2, band interpolation and Boltzmann transport (18 atoms, 12 bands, 620 irreducible k-points): 8 s on 4 vCPUs (AMD EPYC).", "Together these used 3.3 vCPU-hours."]}}